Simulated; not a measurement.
{"property": "migration barrier of a dopant or an impurity", "host": "HfZrO4", "host_structure": "ordered ferroelectric", "guest": "B", "defect": "interstitial B", "charge": -1, "unpaired_electrons": 0, "choice_of_charge": "A rough first look in r²SCAN tried the charges +3, +1 and −1. This one was taken as the lowest of those over part of the gap. It needn't be the stable one at a given Fermi level.", "definition": "The highest point of the lowest path that was found on which the guest can travel without end in at least one direction, counted from the defect's lowest form (a form is a relaxed local minimum), at a fixed charge and spin. As for diffusion in equilibrium, the path needn't pass through that form, though a guest that starts there has to get out of it first. The guest may take a host atom's site while that atom stays beside it (within 3.3 Å for the lowest form, unless the path has a lower one, and about 4.7 Å on the way, or 0.3 Å more in the larger cell). It leaves out the energy to form the defect, and any trapping at others.", "method": "Plane-wave PAW DFT in our DFT code, on the host's r²SCAN lattice, with the supercell fixed and all atoms free. Forms were relaxed from many starts and joined by climbing-image elastic bands, in r²SCAN at 420 eV, in 96 sites with one mean-value k-point. The search then went on from its low forms and hops in 240 sites with the Γ point. In all it took 186 relaxations and 189 bands in r²SCAN. r²SCAN's barrier is from single points on the deciding structures, at 520 eV with one mean-value k-point. HSE06's adds to each of those the change from r²SCAN to HSE06 in the 96-site cell, where both relaxed the forms and the bands. HSE06 had no search of its own. The barrier has no spin polarisation. Single points at 420 eV, with the searches' k-points, then tested the lowest form and the highest saddle against r²SCAN's triplet and, if that lay under 2.5 eV above, against a start with opposite spins. Warnings about magnetism can come from those. A charged cell has a uniform background, and no correction, which would nearly cancel in a barrier. There is no zero-point, thermal, spin–orbit or added dispersion term.", "known_errors": "Against measured barriers of interstitials, r²SCAN missed 13 in covalent semiconductors, mostly silicon, by 0.11 eV on average (at worst 0.75 too low); 5 of H, Li and He in TiO₂, SnO₂ and In₂O₃ by 0.42 eV on average (at worst 1.15 too low); and 10 loosely measured ones, most in nitrides, by 0.43 eV on average (at worst 1.15 too low). HSE06 did about as well. None was of a halogen or in HfO₂, ZrO₂ or Al₂O₃, and a measured barrier can include trapping or be along a harder direction. The search can miss a lower form or path. A second one, with other random starts and twice the effort, moved 3 of 97 barriers by over 0.1 eV. VASP, on the same structures, came within 0.02 eV of 18 r²SCAN barriers of closed-shell defects in hosts with a gap, on average, and 0.11 at worst.", "migration_barrier_eV": {"r2SCAN": 1.51, "HSE06": 1.59}, "r2SCAN_barrier_is_for_travel": "along [0 0 1]", "directions": {"about": "These are r²SCAN's as relaxed, and those by extent count from form A. Directions and planes are in the conventional cell, and stand for their equivalents, which together may span more dimensions than one path does. All but the lowest had a lighter search, and so are upper bounds.", "r2SCAN_barriers_by_extent_of_travel_eV": {"along [0 0 1]": 1.51, "within the (0 1 0) plane": 2.0, "in all three dimensions": 2.74}}, "path": {"about": "Structures and energies here are r²SCAN's as relaxed, before the final single points, and energies count from form A. A letter stands for all of a form's copies by symmetry, and a hop may be taken either way. Up to five of the lowest forms are listed, with those on the path. Other atoms than those named may lie well off their sites.", "forms": {"A": {"r2SCAN_energy_eV": 0.0, "is": "B between the sites. Nearest to the guest are 2 O at 1.47 to 1.55 Å."}, "B": {"r2SCAN_energy_eV": 0.48, "is": "B between the sites. Nearest to the guest are 2 O at 1.48 to 1.57 Å."}, "C": {"r2SCAN_energy_eV": 0.94, "is": "B between the sites. Nearest to the guest are 2 O at 1.51 to 1.57 Å."}, "D": {"r2SCAN_energy_eV": 1.15, "is": "B between the sites. Nearest to the guest are 2 O at 1.47 to 1.49 Å."}, "E": {"r2SCAN_energy_eV": 1.17, "is": "B between the sites. Nearest to the guest are 2 O at 1.48 to 1.49 Å."}, "F": {"r2SCAN_energy_eV": 1.42, "is": "B 0.9 Å from a site of O, with a displaced O atom 1.4 Å from it. Nearest to the guest are 2 O at 1.45 to 1.60 Å."}, "G": {"r2SCAN_energy_eV": 1.42, "is": "B 0.5 Å from a site of O, with a displaced O atom 1.4 Å from it. Nearest to the guest are 1 O at 1.36 Å."}}, "hops": [{"hop": 1, "between": ["E", "F"], "largest_moves": "B by 0.8 Å, O by 0.8 Å and O by 0.7 Å", "r2SCAN_energies_along_it_eV": [1.17, 1.26, 1.41, 1.51, 1.42], "is_the_highest": true}, {"hop": 2, "between": ["G", "F"], "largest_moves": "B by 0.6 Å", "r2SCAN_energies_along_it_eV": [1.42, 1.45, 1.5, 1.45, 1.42]}, {"hop": 3, "between": ["G", "E"], "largest_moves": "B by 1.3 Å", "r2SCAN_energies_along_it_eV": [1.42, 1.46, 1.5, 1.28, 1.17]}], "a_sequence_of_hops_that_repeats": [1, 2, 3], "at_the_highest_saddle": "Nearest to the guest are 2 O at 1.46 to 1.59 Å.", "r2SCAN_top_of_the_lowest_path_found_that_passes_through_A_as_relaxed_eV": 1.78}, "r2SCAN_as_relaxed_by_sites_in_the_supercell_eV": {"96": 1.6, "240": 1.51, "96, for the larger cell's form and saddle": 1.61}, "structures": {"about": "The cells are the host's r²SCAN ones. The atoms are those within 4.5 Å of the guest, in Å from it, as r²SCAN relaxed them. The saddle needn't lie beside the lowest form.", "space_group": "Pc (7)", "conventional_cell_ang": [[5.079, 0.0, 0.0], [0.0, 5.051, 0.0], [-0.016, 0.0, 5.266]], "supercell_ang": [[10.173, -10.103, -5.266], [-10.173, -10.103, 5.266], [-5.046, -10.103, -10.531]], "lowest_form": ["B 0.00 0.00 0.00", "O -0.87 0.84 0.83", "O -0.94 -0.84 -0.90", "Zr 0.27 2.36 -0.16", "O 1.47 -1.36 -1.38", "Zr 0.15 -0.34 2.48", "Zr 0.20 -2.54 0.01", "Hf 2.52 -0.25 0.23", "O -1.26 -1.65 1.52", "O -0.56 1.63 -2.00", "Hf -2.63 -0.26 0.34", "Zr 0.22 -0.15 -2.67", "O 1.47 -1.88 1.52", "O 1.92 0.75 1.99", "O 2.30 1.62 -0.59", "O -3.19 1.41 -0.66", "O -0.60 1.41 3.41", "O 2.05 0.78 -3.21", "O -3.24 0.77 2.03", "O 1.41 3.43 1.32", "O -1.16 3.45 1.53", "O -0.62 -3.51 -1.79", "O -3.60 -1.26 -1.31", "O -1.13 -1.56 -3.63", "O -1.15 3.85 -1.14", "Hf -2.42 2.48 -2.36", "O 2.00 -3.65 -0.61", "O 3.93 -1.20 -1.13", "O 1.43 3.84 -1.34", "Hf -2.43 -2.68 -2.40", "O -3.78 -1.65 1.36", "O 1.39 -1.23 4.01", "O -0.56 -4.31 0.82", "Hf 2.75 2.51 -2.39", "Hf -2.39 2.43 2.89", "Hf 2.72 -2.64 -2.39", "O 3.92 -1.61 1.50"], "highest_saddle": ["B 0.00 0.00 0.00", "O 1.15 -0.33 0.83", "O 0.53 0.34 -1.46", "Zr 1.31 1.70 0.21", "Hf -1.73 -1.33 0.39", "O -0.27 -2.34 -0.92", "Hf -1.35 1.39 -1.92", "O -2.65 0.15 -0.64", "O -0.22 -2.49 1.73", "Zr 1.11 -1.36 -2.49", "O -0.13 2.94 -0.93", "O -2.21 -0.24 2.17", "O -0.14 2.52 1.82", "Zr 1.15 -1.27 2.81", "O 3.23 0.62 -0.33", "O 2.36 -2.22 -1.04", "O 0.38 0.45 3.56", "O -2.02 -0.24 -3.01", "Hf -1.45 1.43 3.09", "Zr 1.06 -3.58 0.19", "Hf 3.58 -1.19 0.54", "O -2.78 -2.41 -1.13", "O 2.47 2.52 1.70", "O -2.70 2.40 1.55", "O 2.37 -2.69 1.61", "O 3.12 -0.31 2.38", "O -2.67 2.74 -1.01", "O 2.47 2.93 -1.10", "Hf -1.41 3.78 0.54", "O -0.17 2.35 -3.47", "O 2.96 -0.25 -2.98", "O 0.44 -0.29 -4.21", "O -2.79 -2.75 1.65", "Zr -4.08 1.45 0.18", "O -0.16 -2.68 -3.55", "Hf -1.44 -3.66 -2.14"]}, "warnings_in_any_run_including_those_set_aside": {"cutoff_below_recommended": "The cutoff of 420 eV is below the recommended 500 eV.", "changed_orbitals": "An atom's p, d or f electrons moved to other orbitals or atoms between two SCF runs.", "neb_electronic_states": "The barrier may be based on energies from two different electronic states.", "neb_end_point": "The last end point is at least 1.145 eV higher than another geometry on the same side of the energy maximum, so the barrier from this end point is underestimated.", "lost_moment": "An atom or the cell lost its initial magnetic moment."}, "run_times": ["a first look at one charge, with several r²SCAN relaxations side by side, in our DFT code (97 atoms): 542 s on 16 vCPUs (AMD EPYC).", "a stretch of the search, which is many r²SCAN relaxations and elastic bands, in our DFT code, 8 runs (97 to 241 atoms): 1,219 to 7,073 s each on 16 vCPUs (AMD EPYC).", "r²SCAN single point, in our DFT code, 2 runs (97 atoms): 27 to 32 s each on 16 vCPUs (AMD EPYC).", "r²SCAN single point, at the higher cutoff and on the finer mesh, in our DFT code, 4 runs (241 atoms): 89 to 112 s each on 16 vCPUs (AMD EPYC).", "relaxations in r²SCAN and then in HSE06, in our DFT code (97 atoms): 185 s on 16 vCPUs (AMD EPYC).", "elastic bands in r²SCAN and then in HSE06, with their ends' relaxations, in our DFT code, 3 runs (97 atoms): 527 to 735 s each on 16 vCPUs (AMD EPYC).", "HSE06 single point, in our DFT code (97 atoms): 107 s on 16 vCPUs (AMD EPYC).", "r²SCAN single points that test a closed shell against spin-polarised states, in our DFT code (241 atoms): 424 s on 16 vCPUs (AMD EPYC).", "r²SCAN and HSE06 single points that test a closed shell against spin-polarised states, in our DFT code, 2 runs (97 atoms): 445 to 549 s each on 16 vCPUs (AMD EPYC)."]}